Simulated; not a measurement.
{"formula": "K2LaAcS4", "space_group": "P2/m", "property": "Bader charges", "method": {"name": "r²SCAN+rVV10, with Bader's analysis of the density", "program": "our DFT code", "known_error": "In our tests on over 100 crystals, our DFT code's and VASP's mean charges of an element differed by 0.01 e in the median, and by about 0.3 e at most, in perchlorates, where our DFT code's match a calculation with all the electrons."}, "notes": ["A Bader charge is not an oxidation state: in a salt it's usually smaller, and in an alloy it also counts how the atoms share the space.", "Our own script averages the atoms' charges, and gives any maximum of the density on a bond between two like atoms of a non-metal or metalloid to those atoms.", "The values leave out spin–orbit coupling.", "The remaining notes are on the crystal's structure and ground state.", "The gap in r²SCAN+rVV10 is typically 20 to 30% too narrow, by our tests."], "structure": {"cell": {"a": 7.521, "b": 4.341, "c": 7.693, "beta": 109.01}, "sites": [["K", "1a", 0, 0, 0], ["K", "1e", 0.5, 0.5, 0], ["La", "1f", 0, 0.5, 0.5], ["Ac", "1g", 0.5, 0, 0.5], ["S", "2m", 0.2313, 0, 0.7131], ["S", "2n", 0.2542, 0.5, 0.2831]], "relaxed_in": "r²SCAN+rVV10", "starting_structure": "a calculated one from the Alexandria database"}, "values": {"mean_charges_e": {"K": 0.81, "La": 1.93, "Ac": 2.05, "S": -1.4}, "mean_basin_volumes_Å3": {"K": 21.6, "La": 21.7, "Ac": 24.9, "S": 36.9}}, "ground_state": {"method": "r²SCAN+rVV10", "program": "our DFT code", "energy_above_hull_meV_per_atom": 4, "magnetic_order": "none"}, "run_times": {"this_property": ["Our DFT code, r²SCAN+rVV10 single point with Bader charges (8 atoms, 168 k-points): 38 s on 4 vCPUs (Intel Xeon)."]}}